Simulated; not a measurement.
{"title": "HF breaking the last Ge–Ge back bond of (*Ge)GeF₃, with H₂O as the proton's relay, on Ge(110), with one H on each top Ge atom (after 2 HF)", "sort": "cleavage of the last back bond", "process": "chemical etching, by neutral molecules or atoms in a vacuum, with no ions, light or solvent", "equation": "(*Ge)GeF₃ + HF(g) + H₂O(g) → *GeH + GeF₄(g) + H₂O(g)", "notation": "A star marks an atom that is bound to the rest of the solid, a dot a dangling bond, and (g) one molecule or atom in the gas.", "surface": "Ge(110), with one H on each top Ge atom. On the reacting Ge atom, F took the place of H. The surface had already been through (*Ge)(*GeH)₂GeF + HF(g) → (*Ge)(*GeH)GeF₂ + *GeH₂. Then came (*Ge)(*GeH)GeF₂ + HF(g) → (*Ge)GeF₃ + *GeH₂. Each earlier step gave the lowest such product that a search found, whatever its barrier.", "molecules": ["HF, hydrogen fluoride", "H₂O, water"], "series": [{"series": "A molecule breaks one of a surface atom's bonds (the etchant: HF; the surface: Ge(110), with one H on each top Ge atom; the site: 1; the bond: to *Ge (a back bond); the atom's end groups: F₃; the atom's bonds to the solid: 1; the earlier steps: 2 × HF)", "what_changes": "the proton's relay", "here": "H₂O"}, {"series": "A molecule breaks one of a surface atom's bonds (the etchant: HF; the proton's relay: H₂O; the atom's end groups: F₃; the atom's bonds to the solid: 1; the earlier steps: 2 × HF; the kind of bond: one to the solid)", "what_changes": "the surface and its site", "here": "Ge(110), with one H on each top Ge atom; site 1; (*Ge)GeF₃; bond to *Ge (a back bond)"}, {"series": "A molecule breaks one of a surface atom's bonds (the etchant: HF; the proton's relay: H₂O; the surface: Ge(110), with one H on each top Ge atom; the site: 1; the atom's end groups at first: F; the kind of bond: one to the solid; the earlier steps' gas: HF)", "what_changes": "the number of earlier steps on that atom, and where an atom has unlike bonds the one that breaks", "here": "2, (*Ge)GeF₃, bond to *Ge (a back bond)"}], "method": {"slab": "The slab was cut from the bulk crystal, with 5 atomic layers and an H-capped back. The lowest layer and its H are held. For this record DFT relaxed all but the 24 held atoms of the slab's 88 (Ge₆₀H₂₅F₃), in a periodic cell of 12.00 by 11.31 Å at 90° (1.36 nm²) that is 27.5 Å high. The cell's sides and the held atoms' places were set beforehand, with our DFT code, another plane-wave PAW code.", "dft": "Plane-wave PAW DFT in VASP 6.6.1, with a cutoff of 500 eV, a 2×2 mesh of k-points shifted from Γ by 0.5 and 0.5 of a step, Gaussian smearing of 0.01 eV and a dipole correction. Each gas is one molecule in a box, at the same cutoff. The PAW datasets are VASP's F_GW_new, Ge_GW, Ge_d, H_GW and O_GW_new, whose projectors are applied in real space on slabs. Of an element's two, the one with the d shell as valence is for its atoms in the bonds that the search named, those that leave, those bound to N, O or F before the step, and a gas's. Structures were converged on r²SCAN+rVV10's own forces, to 0.045 eV/Å unless a doubt says otherwise, by our optimiser, in which a learned potential only chooses the next point. Each energy is then a single point from a fresh start, with its total moment held at a whole number. Where a closed shell on a slab had orbitals that polarise easily, or a narrow gap, a start with opposed moments was tried too, and a triplet if that won, if the gap was narrow or, in r²SCAN+rVV10, if one atom had filled and empty levels close together. A molecule with a small gap was tried at other total moments. Other methods began from r²SCAN+rVV10's moments, and on a slab kept an open shell's total. The lowest state is given, and that search can miss a lower one. The values in HSE06-D3(BJ), rev-vdW-DF2 and RPBE are such single points on r²SCAN+rVV10's structures, and not those methods' own minima or saddles. RPBE has no dispersion term, so can put a state that dispersion binds, as it does a large adsorbed molecule, far too high. Short launches in RPBE start each run, seed its spins, and print the charges of r²SCAN+rVV10's orbitals, which they then hold still. Their energies and forces, of which VASP can warn, aren't used. HSE06's exact exchange is on VASP's coarser grid (PRECFOCK = Fast), which by an estimate puts about 1% of such cases off by 0.02 to 0.05 eV, or over 10% of a small value.", "search": "Paths were searched with the potential PET-MAD (PET-MAD-S 1.6, learned from r²SCAN without spin), with D3(BJ) added. From 1 choice of reacting atoms it relaxed 154 poses with the bonds half made, tried to climb from 5 of them to saddles, and drove the bonds from 42 other starts, and found 1 path. One of the lowest paths was then tried in DFT. Each saddle has a negative curvature in DFT, and was followed down on both sides. A lower path, or another reaction altogether, may exist. Any barrier between the gas and the path's start wasn't searched for in DFT. Beside those counts, a second search from 22 new starts, with another learned potential, offered DFT one further path. The lowest product was also sought by a second search, from new starts.", "zero_point_terms": "They are harmonic, from the vibrations of 13 atoms at and around the reacting bonds, with all the others held. DFT's are from central differences of 0.03 Å, which soften the turning of an X–H, so that a free H₂'s or HF's reads up to about 200i cm⁻¹. "}, "known_errors": ["Where 17 saddles from the same search were set against experiments, mostly for small molecules on silicon and metals, r²SCAN+rVV10's energy from the gas was off by 0.38 eV on average (70% of their mean size), and too low in 16. Against seven measured activation energies of eliminations from silanes, halodisilanes and germanes in the gas, r²SCAN+rVV10 with zero-point terms was off by 0.18 eV on average (8%), and missed our mark on the changes between like reactions (0.28 eV off, or about 100% of their mean size). On those molecules ωB97M-V (7%) and CCSD(T) (5%) met our marks. The highest step of one atom's removal didn't predict the measured activation energies of eight whole etches of Si and SiO₂, and missed our mark. Three of those, all by halogens or their atoms, had a stage for which no path to a stable product was found, and the other five were off by 0.8 eV on average (about 80%). These checks, and any counts of repeated searches, are from calculations in our DFT code, another code. The quickest 26 of 28 steps that were searched afresh in both codes had the same sort of outcome, though in one a search found only a part of the path. Their r²SCAN+rVV10 barriers and other energies differed by a mean 0.018 eV (under 2%), and by at most 0.05 eV but for two reaction energies (0.13 and 0.28 eV), whose searches probably found different products. The other 2 weren't compared.", "In a random 44 steps with a whole barrier, a harder search from another seed moved that by a mean 0.04 eV (3%), and lowered no highest saddle by over 0.05 eV, but in two it found only a barrier 0.3 or 0.5 eV (5 or 48%) higher. Of eight with a partial or stray path, it lowered one by 1.05 eV (75% of those barriers' mean). Of 11 with no barrier, it gave a saddle in one. ", "Energies are electronic ones, extrapolated to no smearing, with no zero-point, thermal or entropy terms and no spin–orbit coupling. They hold for this slab and coverage, and the slab's size wasn't varied for this case.", "A surface that earlier steps prepared may not be in its lowest form. ", "The earlier steps leave the group in a pit, where its neighbours' new atoms can press on it, and its leaving relieves that strain. "], "doubts": ["Some of these results are doubtful; see the notes after them."], "reacting_bonds": {"mechanism_searched": "The reacting Ge atom gains F, and the Ge atom from which it parts gains H. The proton goes by way of H₂O, which takes it and gives up one of its own.", "site_and_mechanism": "by a relay", "bonds_to_form": ["Ge49–F89", "O91–H90", "Ge45–H92"], "bonds_to_break": ["F89–H90", "O91–H92", "Ge49–Ge45"]}, "outcome": "Two saddles were found on the path.", "values": [{"quantity": "barrier, with further reactions", "definition": "The energy of saddle 2 less that of intermediate 1. It's the path's largest rise from a minimum to a later saddle. It isn't that of the equation as written, since other bonds have changed too (in intermediate 1, Ge45–H86 and F87–H92 formed, and Ge55–H86 parted).", "eV": null, "withheld_because": ["The single point of saddle 2, whose energy is the one used, lies 0.43 eV below the run that made its structure, so the two are probably in different electronic states."]}, {"quantity": "saddle's energy from the gas", "definition": "The energy of saddle 2 less that of the reactants apart. It's negative where the saddle lies below the gas's level.", "eV": null, "withheld_because": ["The single point of saddle 2, whose energy is the one used, lies 0.43 eV below the run that made its structure, so the two are probably in different electronic states."]}, {"quantity": "reverse barrier", "definition": "The energy of saddle 2 less that of the path's end. It's the largest such rise on the way back from the path's end.", "eV": null, "withheld_because": ["The single point of saddle 2, whose energy is the one used, lies 0.43 eV below the run that made its structure, so the two are probably in different electronic states."]}, {"quantity": "adsorption energy", "definition": "The energy of the adsorbed complex less that of the reactants apart. It's negative where the gas binds, before it reacts. Only places near the reacting sites were searched.", "eV": {"r²SCAN+rVV10": -0.94, "HSE06-D3(BJ)": -0.84, "rev-vdW-DF2": -0.91, "RPBE": -0.49}, "agreement": "The slab's 3 methods with dispersion agree on the sign, and span 0.10 eV, or 11% of r²SCAN+rVV10's value. RPBE, without dispersion, has the same sign as r²SCAN+rVV10.", "zero_point_term_to_add_eV": {"r²SCAN+rVV10": 0.16}}, {"quantity": "reaction energy", "definition": "The energy of the products apart less that of the reactants apart. It's negative where the step releases energy. The surface after was relaxed from this path's end, and may not be in its lowest form.", "eV": {"r²SCAN+rVV10": -0.3, "HSE06-D3(BJ)": -0.28, "rev-vdW-DF2": -0.26, "RPBE": -1.2}, "agreement": "The slab's 3 methods with dispersion agree on the sign, and span 0.04 eV, or 13% of r²SCAN+rVV10's value. RPBE, without dispersion, has the same sign as r²SCAN+rVV10.", "zero_point_term_to_add_eV": {"r²SCAN+rVV10": 0.0}}, {"quantity": "reaction energy before anything leaves", "definition": "The energy of the path's end less that of the reactants apart.", "eV": {"r²SCAN+rVV10": -0.8, "HSE06-D3(BJ)": -0.71, "rev-vdW-DF2": -0.67, "RPBE": -0.91}, "agreement": "The slab's 3 methods with dispersion agree on the sign, and span 0.13 eV, or 16% of r²SCAN+rVV10's value. RPBE, without dispersion, has the same sign as r²SCAN+rVV10.", "zero_point_term_to_add_eV": {"r²SCAN+rVV10": 0.07}}, {"quantity": "desorption energy of what leaves", "definition": "The energy of the products apart less that of the path's end. It includes the surface's relaxation afterwards, and no barrier to it was searched for.", "eV": {"r²SCAN+rVV10": 0.5, "HSE06-D3(BJ)": 0.43, "rev-vdW-DF2": 0.4, "RPBE": -0.29}, "agreement": "The slab's 3 methods with dispersion agree on the sign, and span 0.10 eV, or 20% of r²SCAN+rVV10's value. RPBE, without dispersion, has the opposite sign to r²SCAN+rVV10.", "zero_point_term_to_add_eV": {"r²SCAN+rVV10": -0.07}}], "notes": ["Where two minima follow each other on the path, the saddle between them wasn't located. They can differ in conformation or in bonding.", "A separate search over sites and conformers found no product of this equation alone that lies more than 0.05 eV below this path's.", "No rate is given, since the barrier or the vibrations that were calculated don't support one.", "HSE06-D3(BJ)'s values, and any that build on them, are less sure for saddle 2, where r²SCAN+rVV10's gap is under 0.3 eV, since exact exchange on so few k-points can open a false gap."], "states": {"about": "All of these are r²SCAN+rVV10's, unless a key names another method. An atom's number is its place in the cell, and a bonded neighbour is any atom within about 1.3 times the sum of the covalent radii, which at a saddle can be a mere contact. Energies count from the surface before the step, with any arriving gas far away. An imaginary wavenumber is from DFT's curvature along a direction that the optimiser's model gave, so its size is roughly a lower limit. Stiff vibrations are the harmonic ones above 1300 cm⁻¹, of the atoms around the reacting bonds alone. An atom's moment is that within its Voronoi cell. A slab's gap and edges are those of the whole thin slab at its k-points, surface states and underside included, so they aren't the material's own. Those points omit Γ, so they can overstate even the slab's gap, and serve only to compare states. Where a molecule has no bound empty level, its LUMO is a state of its box. The dipole is the whole cell's, and is positive where its positive end is on top. Bader's charges are left out where their basins were doubtful, and on a slab with covalent bonds between like atoms, where their signs can mislead. Hirshfeld's are on another scale, and are usually several times smaller. ", "in_order": [{"state": "the surface before the step", "is": "a minimum", "lengths_Å": {"Ge49–Ge45": 2.53}, "bonded_neighbours_Å": {"Ge45": "Ge39 2.45, Ge37 2.46, Ge28 2.53, Ge49 2.53", "Ge49": "F85 1.74, F87 1.74, F84 1.75, Ge45 2.53"}, "hirshfeld_charges_e": {"Ge45": 0.04, "Ge49": 0.47}, "gap_eV": {"r²SCAN+rVV10": 1.74, "HSE06-D3(BJ)": 2.14}, "band_edges_from_the_vacuum_eV": {"r²SCAN+rVV10": {"highest_filled": -5.46, "lowest_empty": -3.72}, "HSE06-D3(BJ)": {"highest_filled": -5.64, "lowest_empty": -3.5}}, "dipole_e_Å": -0.4}, {"state": "the first arriving gas", "is": "a molecule of HF", "lengths_Å": {"F89–H90": 0.92}, "stiff_vibrations_per_cm": [4055], "bonded_neighbours_Å": {"F89": "H90 0.92", "H90": "F89 0.92"}, "hirshfeld_charges_e": {"F89": -0.22, "H90": 0.22}, "homo_lumo_gap_eV": {"r²SCAN+rVV10": 9.72, "HSE06-D3(BJ)": 10.73}}, {"state": "the second arriving gas", "is": "a molecule of H₂O", "lengths_Å": {"O91–H92": 0.96}, "stiff_vibrations_per_cm": [1629, 3778, 3882], "bonded_neighbours_Å": {"O91": "H92 0.96, H93 0.96", "H92": "O91 0.96"}, "hirshfeld_charges_e": {"O91": -0.31, "H92": 0.15}, "homo_lumo_gap_eV": {"r²SCAN+rVV10": 7.19, "HSE06-D3(BJ)": 7.95}}, {"state": "the adsorbed complex", "is": "a minimum off the path, the lowest that was found with the gas whole, which may lie at another site", "energy_eV": -0.94, "lengths_Å": {"O91–H90": 1.56, "F89–H90": 0.97, "O91–H92": 0.97, "H93–F84": 2.01, "H92–F87": 2.09}, "stiff_vibrations_per_cm": [1663, 3095, 3706, 3755], "bonded_neighbours_Å": {"F84": "Ge49 1.77", "F87": "Ge49 1.77", "F89": "H90 0.97", "H90": "F89 0.97", "O91": "H92 0.97, H93 0.97", "H92": "O91 0.97", "H93": "O91 0.97"}, "hirshfeld_charges_e": {"F84": -0.2, "F87": -0.2, "F89": -0.24, "H90": 0.12, "O91": -0.22, "H92": 0.15, "H93": 0.15}, "gap_eV": {"r²SCAN+rVV10": 1.39, "HSE06-D3(BJ)": 1.79}, "dipole_e_Å": -0.62}, {"state": "the path's start", "is": "a minimum", "energy_eV": -0.79, "lengths_Å": {"Ge49–F89": 4.92, "O91–H90": 1.59, "Ge45–H92": 5.37, "F89–H90": 0.96, "O91–H92": 0.97, "Ge49–Ge45": 2.6}}, {"state": "saddle 1", "is": "a saddle", "energy_eV": -0.61, "lengths_Å": {"Ge49–F89": 5.05, "O91–H90": 1.46, "Ge45–H92": 5.58, "F89–H90": 0.99, "O91–H92": 0.98, "Ge49–Ge45": 3.43}, "angles_deg": {"H90–F89–Ge49": 49, "Ge45–Ge49–F89": 91, "F89–H90–O91": 179, "H92–O91–H90": 118, "O91–H92–Ge45": 131, "Ge49–Ge45–H92": 27}, "stiff_vibrations_per_cm": [1644, 2655, 3430, 3821], "bonded_neighbours_Å": {"Ge45": "H86 1.86, Ge37 2.44, Ge28 2.47, Ge39 2.49", "Ge49": "F84 1.78, F85 1.82, F87 1.83", "F89": "H90 0.99", "H90": "F89 0.99", "O91": "H93 0.96, H92 0.98", "H92": "O91 0.98"}, "hirshfeld_charges_e": {"Ge45": 0.11, "Ge49": 0.34, "F89": -0.21, "H90": 0.12, "O91": -0.21, "H92": 0.12}, "gap_eV": {"r²SCAN+rVV10": 1.04, "HSE06-D3(BJ)": 1.38}, "dipole_e_Å": -0.56, "other_bonds_since_the_reactants": "Ge45–H86 formed"}, {"state": "intermediate 1", "is": "a minimum", "energy_eV": -1.48, "lengths_Å": {"Ge49–F89": 4.49, "O91–H90": 0.99, "Ge45–H92": 6.31, "F89–H90": 1.63, "O91–H92": 1.22, "Ge49–Ge45": 4.92}, "stiff_vibrations_per_cm": [1376, 1544, 1666, 3284, 3789], "bonded_neighbours_Å": {"Ge45": "H86 1.54, Ge37 2.44, Ge39 2.44, Ge28 2.44", "Ge49": "F84 1.76, F85 1.82, F87 2.03", "F89": "Ge55 1.82", "H90": "O91 0.99", "O91": "H93 0.96, H90 0.99, H92 1.22", "H92": "F87 1.13, O91 1.22"}, "hirshfeld_charges_e": {"Ge45": 0.04, "Ge49": 0.37, "F89": -0.2, "H90": 0.14, "O91": -0.15, "H92": 0.12}, "gap_eV": {"r²SCAN+rVV10": 2.15, "HSE06-D3(BJ)": 2.5}, "dipole_e_Å": -0.65, "other_bonds_since_the_reactants": "Ge45–H86, Ge55–F89 and F87–H92 formed, and Ge55–H86 parted"}, {"state": "intermediate 2", "is": "a minimum", "energy_eV": -0.62, "lengths_Å": {"Ge49–F89": 5.72, "O91–H90": 1.41, "Ge45–H92": 5.77, "F89–H90": 1.01, "O91–H92": 0.96, "Ge49–Ge45": 7.67}, "other_bonds_since_the_reactants": "Ge45–H88 formed"}, {"state": "saddle 2", "is": "a saddle", "lengths_Å": {"Ge49–F89": 1.99, "O91–H90": 1.09, "Ge45–H92": 2.32, "F89–H90": 1.29, "O91–H92": 1.01, "Ge49–Ge45": 6.2}, "angles_deg": {"H90–F89–Ge49": 109, "Ge45–Ge49–F89": 41, "F89–H90–O91": 170, "H92–O91–H90": 112, "O91–H92–Ge45": 176, "Ge49–Ge45–H92": 25}, "imaginary_wavenumber_per_cm": 222, "stiff_vibrations_per_cm": [1473, 1611, 1820, 2870, 3525], "bonded_neighbours_Å": {"Ge45": "Ge39 2.45, Ge28 2.46, Ge37 2.46", "Ge49": "F87 1.74, F85 1.76, F84 1.78, F89 1.99", "F89": "Ge49 1.99", "H90": "O91 1.09", "O91": "H93 0.98, H92 1.01, H90 1.09", "H92": "O91 1.01"}, "hirshfeld_charges_e": {"Ge45": 0.0, "Ge49": 0.53, "F89": -0.21, "H90": 0.12, "O91": -0.1, "H92": 0.12}, "moments_muB": {"cell": 0.0, "Ge49": 0.54, "Ge45": -0.28, "F85": 0.17, "F89": 0.14}, "gap_eV": {"r²SCAN+rVV10": 0.07, "HSE06-D3(BJ)": 0.49}, "dipole_e_Å": -0.96}, {"state": "the path's end", "is": "a minimum", "energy_eV": -0.8, "lengths_Å": {"Ge49–F89": 1.7, "O91–H90": 0.96, "Ge45–H92": 1.53, "F89–H90": 2.25, "O91–H92": 2.61, "Ge49–Ge45": 6.5}, "stiff_vibrations_per_cm": [1618, 2118, 3738, 3837], "bonded_neighbours_Å": {"Ge45": "H92 1.53, Ge28 2.43, Ge39 2.44, Ge37 2.44", "Ge49": "F87 1.69, F85 1.69, F89 1.70, F84 1.70", "F89": "Ge49 1.70", "H90": "O91 0.96", "O91": "H90 0.96, H93 0.96", "H92": "Ge45 1.53"}, "hirshfeld_charges_e": {"Ge45": 0.05, "Ge49": 0.77, "F89": -0.17, "H90": 0.13, "O91": -0.27, "H92": -0.06}, "gap_eV": {"r²SCAN+rVV10": 1.73, "HSE06-D3(BJ)": 2.26}, "dipole_e_Å": 0.0}, {"state": "the surface after the step", "is": "a minimum", "lengths_Å": {"Ge45–H92": 1.54}, "stiff_vibrations_per_cm": [2064], "bonded_neighbours_Å": {"Ge45": "H92 1.54, Ge39 2.44, Ge37 2.44, Ge28 2.44", "H92": "Ge45 1.54"}, "hirshfeld_charges_e": {"Ge45": 0.05, "H92": -0.06}, "gap_eV": {"r²SCAN+rVV10": 2.18, "HSE06-D3(BJ)": 2.52}, "band_edges_from_the_vacuum_eV": {"r²SCAN+rVV10": {"highest_filled": -5.01, "lowest_empty": -2.83}, "HSE06-D3(BJ)": {"highest_filled": -5.19, "lowest_empty": -2.67}}, "dipole_e_Å": -0.02}, {"state": "the first leaving gas", "is": "a molecule of GeF₄", "lengths_Å": {"Ge49–F89": 1.69}, "bonded_neighbours_Å": {"Ge49": "F84 1.69, F89 1.69, F85 1.69, F87 1.69", "F89": "Ge49 1.69"}, "hirshfeld_charges_e": {"Ge49": 0.79, "F89": -0.2}, "homo_lumo_gap_eV": {"r²SCAN+rVV10": 8.15, "HSE06-D3(BJ)": 9.75}}, {"state": "the second leaving gas", "is": "a molecule of H₂O", "lengths_Å": {"O91–H90": 0.96}, "stiff_vibrations_per_cm": [1629, 3779, 3883], "bonded_neighbours_Å": {"H90": "O91 0.96", "O91": "H93 0.96, H90 0.96"}, "hirshfeld_charges_e": {"H90": 0.15, "O91": -0.31}, "homo_lumo_gap_eV": {"r²SCAN+rVV10": 7.2, "HSE06-D3(BJ)": 7.96}}]}, "structures": {"about": "Positions in Å of the reacting groups and the atoms that hold them, with the vacuum along +z. The minima and saddles are r²SCAN+rVV10's. The slab is periodic in its plane, so two bonded atoms may be printed a cell apart.", "the path's start": "Ge28 6.00 1.41 11.38; Ge37 3.91 -1.50 13.30; Ge39 8.09 -1.54 13.24; Ge45 6.02 -0.25 13.32; Ge49 5.98 0.08 15.90; F84 6.13 -1.44 16.76; F85 4.39 0.47 16.55; H86 4.88 1.78 14.37; F87 6.87 1.04 17.09; F89 2.53 2.90 17.99; H90 3.38 2.60 18.33; O91 4.80 2.18 18.90; H92 5.38 1.72 18.28; H93 5.33 2.89 19.27", "saddle 1": "Ge28 5.99 1.41 11.23; Ge37 3.91 -1.50 13.28; Ge39 7.99 -1.37 13.35; Ge45 5.88 -0.06 13.20; Ge49 6.14 -0.18 16.61; F84 6.02 -1.42 17.88; F85 4.40 0.34 16.69; H86 5.08 1.33 14.15; F87 6.61 1.19 17.73; F89 3.06 3.79 17.07; H90 3.67 3.36 17.73; O91 4.57 2.70 18.68; H92 5.23 2.07 18.32; H93 5.07 3.31 19.23", "saddle 2": "Ge28 5.99 1.37 11.32; Ge37 4.00 -1.44 13.23; Ge39 7.94 -1.39 13.22; Ge45 5.96 0.04 13.40; Ge49 7.93 -0.41 19.26; F84 6.62 -1.41 18.57; F85 8.06 -1.17 20.85; H86 5.12 2.56 15.87; F87 9.33 -1.01 18.42; F89 7.49 1.01 17.93; H90 6.50 0.62 17.21; O91 5.65 0.14 16.71; H92 5.75 0.16 15.70; H93 5.69 -0.78 17.04", "the path's end": "Ge28 6.00 1.40 11.22; Ge37 4.00 -1.42 13.24; Ge39 8.00 -1.41 13.21; Ge45 6.00 -0.02 13.19; Ge49 8.06 -2.13 18.98; F84 6.53 -2.65 18.46; F85 8.04 -2.18 20.68; H86 5.11 2.39 15.82; F87 9.31 -3.15 18.47; F89 8.31 -0.51 18.54; H90 6.65 0.15 17.18; O91 5.79 -0.09 16.81; H92 6.01 0.90 14.41; H93 5.57 -0.94 17.21"}, "notes_on_the_results": {"doubts": ["Intermediate 2 lies 0.87 eV above intermediate 1. No path up to it was converged, so a higher saddle may lie there.", "By intermediate 1, Ge45–H86 and F87–H92 formed, and Ge55–H86 parted too. The equation doesn't show that, and the energies include it."]}, "run_times": ["search for the lowest product with the learned potential PET-MAD and D3(BJ), 4 runs (86 to 93 atoms): 90 to 389 s each on 16 vCPUs (AMD EPYC, Intel Xeon).", "relaxations with the learned potential PET-MAD and D3(BJ) (88 atoms): 258 s on 8 vCPUs (AMD EPYC).", "search for the step's paths with the learned potential PET-MAD and D3(BJ) (93 atoms): 8,326 s on 16 vCPUs (AMD EPYC).", "starts for a second search with the learned potential PET-MAD and D3(BJ) (93 atoms): 229 s on 8 vCPUs (Intel Xeon).", "searches for saddles and their ends with a learned potential, and not DFT (93 atoms): 376 s on one shared H100.", "single points on a second search's paths with the learned potential PET-MAD and D3(BJ) (93 atoms): 40 s on 4 vCPUs (AMD EPYC).", "first guesses at the step's saddles with the learned potential PET-MAD and D3(BJ) (90 atoms): 186 s on 16 vCPUs (Intel Xeon).", "relaxations with a learned potential, and not DFT (85 atoms): 15 s on one shared H100.", "checks of the proposed structures with the learned potential PET-MAD and D3(BJ) (90 atoms): 32 s on 8 vCPUs (Intel Xeon).", "single points of a molecule or a capped cluster in HSE06-D3(BJ), ωB97M-V, r²SCAN+rVV10, in a triple-zeta basis, in PySCF, 3 runs (2 to 5 atoms): 10 to 34 s each on 8 vCPUs (AMD EPYC)."]}